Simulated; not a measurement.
{"formula": "VNi7As2", "space_group": "I4/mmm", "property": "plasma frequency and Fermi velocity", "method": {"name": "r²SCAN", "program": "The DFT code and BoltzTraP2 26.3.1", "known_error": "In our tests on 28 metals, its plasma frequencies missed the measured ones by 13% in the median and were mostly too high, most of all in the magnets Fe and FeSn, at 1.7 and 2.6 times the measured."}, "notes": ["BoltzTraP2 interpolated the bands from 3861 irreducible k-points. The sums over the Fermi surface are at 300 K, without spin–orbit coupling. The plasma frequency is Drude's, unscreened. All electrons are taken to have one mean free path λ, which isn't calculated. Correlations that make electrons heavier are left out.", "These are the figures of the magnetic order that is given, and can change much with that order.", "The remaining notes are on the crystal's structure and ground state.", "r²SCAN can give a metal moments that are too large, or that the real one lacks, and can choose the wrong order."], "caution": "The crystal's structure or ground state is in some doubt; see the notes after the results.", "structure": {"cell": {"a": 3.58, "c": 19.198}, "sites": [["V", "2a", 0, 0, 0], ["Ni", "2b", 0, 0, 0.5], ["Ni", "4d", 0, 0.5, 0.25], ["Ni", "8g", 0, 0.5, 0.0903], ["As", "4e", 0, 0, 0.3293]], "relaxed_in": "r²SCAN", "starting_structure": "a calculated one from the Alexandria database"}, "values": {"plasma_frequency_eV": 2.3, "rms_fermi_velocity_1e5_m_per_s": 2.02, "resistivity_times_mean_free_path_1e-16_ohm_m2": 22.1, "lowest_plasma_frequency_eV": 1.38, "highest_plasma_frequency_eV": 2.64, "resistivity_times_mean_free_path_along_best_axis_1e-16_ohm_m2": 16.9, "resistivity_times_mean_free_path_along_worst_axis_1e-16_ohm_m2": 58.2}, "ground_state": {"method": "r²SCAN", "program": "dft", "energy_above_hull_meV_per_atom": 49, "magnetic_order": "antiferromagnetic", "kind_of_order_is_decided_in_this_method": false}, "notes_on_the_results": {"notes": ["The plasma frequency is 2.64 eV in the ab plane and 1.38 along c, with a root mean square of 2.30. On their own k-mesh, these sums have 0.61 states per eV and atom at the Fermi level.", "The resistivity times λ is 16.9 × 10⁻¹⁶ Ω m² in the ab plane and 58.2 along c, with a harmonic mean of 22.1.", "The remaining notes are on the crystal's structure and ground state.", "The magnetic order is undecided, since the lowest states are too close to rank with confidence."]}, "run_times": {"this_property": ["r²SCAN single point with band energies, 37 runs (20 atoms, 392 k-points, spin-polarised): from 43 s (bands at 45 k-points) to 2.8 min (bands at 257 k-points) on 16 vCPUs, summing to 49 min.", "BoltzTraP2, band interpolation and Boltzmann transport, 5 runs (20 atoms, 32 bands): from 5 s (45 irreducible k-points) to 22 s (1,444 irreducible k-points) on 4 vCPUs (Intel Xeon), summing to 48 s.", "BoltzTraP2, band interpolation and Boltzmann transport (20 atoms, 32 bands, 3,861 irreducible k-points): 1.7 min on 32 vCPUs (AMD EPYC).", "Together these used 14 vCPU-hours."]}}